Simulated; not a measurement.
{"formula": "LaRuGa", "space_group": "P4/nmm", "property": "relaxed structure and formation energy", "method": {"name": "r²SCAN", "program": "dft", "known_error": "On alloys and other crystals with few anions or none in our tests, it missed measured formation enthalpies by 0.05 eV per atom and volumes by 1.5% on average. Its competing phases and elements may have used any of our builds. Put on one zero, their energies agreed within 0.13 meV per atom in nine of ten, but about one magnetic run in fifty ended in another state."}, "notes": ["A learned potential took the relaxation's first steps, and DFT finished it. No distortion of lower symmetry was looked for, except any that an order of spins or orbitals brings, so the crystal may be unstable against one.", "The hull is built from a list of measured and predicted phases of these elements, in the same method. Most of those were relaxed by a learned potential and then loosely by DFT, which in a few left the potential's cell as it was.", "In our tests the cohesive energies of 22 transition metals missed by 0.4 eV per atom on average, and a compound carries its elements' errors in proportion.", "The states at the Fermi level are averaged over about 0.1 eV.", "The formation energy is relative to double hcp La, hcp Ru and α-Ga."], "caution": "Some of these results are doubtful; see the notes after them.", "structure": {"origin_choice": 2, "cell": {"a": 4.491, "c": 6.828}, "sites": [["La", "2c", 0.25, 0.25, 0.2898], ["Ru", "2a", 0.75, 0.25, 0], ["Ga", "2c", 0.25, 0.25, 0.82]], "relaxed_in": "r²SCAN", "before_relaxation": {"source": "a guess, made by putting other elements into another crystal's structure, and relaxing or resizing it with learned potentials", "space_group": "P4/nmm", "origin_choice": 2, "cell": {"a": 4.516, "c": 6.794}, "sites": [["La", "2c", 0.25, 0.25, 0.2904], ["Ru", "2a", 0.75, 0.25, 0], ["Ga", "2c", 0.25, 0.25, 0.8246]]}}, "values": {"formation_energy_eV_per_atom": -0.601, "energy_above_hull_meV_per_atom": 0, "cohesive_energy_eV_per_atom": 4.96, "band_gap_eV": 0.0, "states_at_fermi_level_per_eV_per_atom": 0.36, "unenhanced_sommerfeld_coefficient_mJ_per_K2_per_mol_of_atoms": 0.86, "density_g_per_cm3": 7.47, "volume_Å3_per_atom": 22.95, "magnetic_order": "none", "dimensions_of_bonding": 3, "is_polar": false, "nearest_neighbours_Å": {"Ru–Ga": 2.56, "La–Ru": 2.99}, "neighbours": {"La": "4 Ru at 2.99 Å and 6 Ga (1 at 3.21, 4 at 3.26 and 1 at 3.62 Å)", "Ru": "4 Ga at 2.56 Å, 4 La at 2.99 Å and 4 Ru at 3.18 Å", "Ga": "4 Ru at 2.56 Å and 6 La (1 at 3.21, 4 at 3.26 and 1 at 3.62 Å)"}, "lowest_mixture_of_other_formulas": [{"formula": "La3Ru4Ga4", "space_group": "I-43m", "share_of_atoms": 0.611, "formation_energy_eV_per_atom": -0.533, "structure_is_from": "Alexandria"}, {"formula": "La5Ru3Ga2", "space_group": "I2_13", "share_of_atoms": 0.278, "formation_energy_eV_per_atom": -0.526, "structure_is_by_analogy": true}, {"formula": "LaRuGa2", "space_group": "Pnma", "share_of_atoms": 0.111, "formation_energy_eV_per_atom": -0.643, "structure_is_from": "OQMD"}], "energy_above_that_mixture_meV_per_atom": -58}, "notes_on_the_results": {"notes": ["Learned potentials relaxed some other structures of this formula and put them higher, and DFT didn't calculate them, so one may still be lower. The nearest is in space group Pnma, and is estimated to lie about 30 meV per atom higher.", "The relaxed crystal is itself among the listed phases, one built by analogy with a form of LaScGa.", "No lower state came from starting with parallel or opposed spins."]}, "run_times": {"relaxation_and_ground_state": ["The learned potential PET-MAD, first guess at the structure, which DFT may not use (6 atoms): 13 s on 4 vCPUs (AMD EPYC).", "r²SCAN single point, 10 runs: from 7 s (6 atoms, 256 k-points, light settings) to 25 s (12 atoms, 128 k-points, spin-polarised, light settings) on 4 vCPUs (AMD EPYC), summing to 2.5 min.", "r²SCAN single point (12 atoms, 128 k-points, spin-polarised, light settings): 16 s on 16 vCPUs (AMD EPYC).", "r²SCAN relaxation (6 atoms, 256 k-points, 5 steps): 16 s on 4 vCPUs (AMD EPYC).", "r²SCAN single point with band energies (6 atoms, 288 k-points, bands at 165 k-points): 14 s on 4 vCPUs (AMD EPYC).", "Together these used 17 vCPU-minutes."]}}